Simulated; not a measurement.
{"formula": "Zr3SnP", "space_group": "Cmcm", "property": "optical response and colour of a metal", "method": {"name": "r²SCAN", "program": "dft", "known_error": "In our tests on 21 metals, its reflectance near 633 nm missed the measured one by 4 percentage points in the median, but by 19 to 28 in copper, TiN and AuAl₂, and in an earlier test by 38 in VN."}, "notes": ["The spectrum is that of independent particles, without local fields or spin–orbit coupling. The free electrons' damping isn't calculated, but taken as 0.1 eV. The transitions between bands are smeared by 0.1 eV, and their lifetimes, which would smooth peaks and dips, are left out.", "A reflectance is a flat surface's at normal incidence, and the colour is that of its mirror reflection in daylight. They and ε are means over polarisations. The film is free-standing and has that mean ε, and the sunlight is AM1.5G. The sphere is far smaller than the wavelength, and a value for a range is a mean over photon energy.", "The lowest plasmon is taken as the first energy at which ε₁ rises through zero with an ε₂ under 2, or under 5 if that zero is sharp. The strongest peak of energy loss can lie far higher. Over 8 eV ε₁ often grazes zero, so the plasmon can be many eV wide, and another zero could have counted. Its energy hasn't been tested against measurement."], "values": {"unscreened_plasma_energy_of_free_electrons_eV": 2.88, "least_unscreened_plasma_energy_over_polarisations_eV": 2.43, "polarisation_of_plasmon_and_onset": "along a", "lowest_plasmon_eV": 17.14, "interband_onset_eV": null, "reflectance_percent": {"450 nm": 44, "550 nm": 47, "633 nm": 51, "650 nm": 51}, "permittivity_at_633_nm": {"ε1": 2.2, "ε2": 19}, "interband_ε2": {"0.5 eV": 40, "0.75 eV": 39, "1 eV": 33, "1.25 eV": 25, "1.5 eV": 22, "2 eV": 18, "3 eV": 13, "5 eV": 9.6}, "colour_CIELAB": {"L*": 74, "a*": 2, "b*": 4, "C*": 5}, "sunlight_absorbed_by_an_opaque_piece_percent": 48, "daylight_through_a_10_nm_film_percent": 29, "width_of_hyperbolic_range_eV": 0.0, "absorption_of_a_small_sphere_in_water_um2_per_um3": {"400 to 700 nm": 15, "700 to 1350 nm": 5.5}, "mean_interband_ε2_from_800_to_2500_nm": 32}, "structure": {"cell": {"a": 3.824, "b": 11.635, "c": 9.661}, "sites": [["Zr", "4c", 0, 0.0543, 0.25], ["Zr", "8f", 0, 0.3608, 0.055], ["Sn", "4c", 0, 0.7471, 0.25], ["P", "4a", 0, 0, 0]], "relaxed_in": "r²SCAN", "starting_structure": "a calculated one from the Open Quantum Materials Database"}, "ground_state": {"method": "r²SCAN", "program": "dft", "energy_above_hull_meV_per_atom": 69, "magnetic_order": "none"}, "notes_on_the_results": {"notes": ["The free electrons' plasma energy is 2.88 eV (3.5 along a, 2.4 along b and 2.6 along c). The plasmon is given for light polarised along a, where the crystal conducts best. That polarisation's ε₁ first rises through zero at 0.96 eV, but with an ε₂ of 26 that is too damped to count as a plasmon. The lowest zero that is sharp, or has little loss, is the plasmon at 17.14 eV.", "For light polarised along a, the ε₂ of the transitions between bands is already over 1 at 0.3 eV, the lowest energy that is looked at, so no onset is given. A clear window, in which it stays under 1 just above the plasmon, is looked for only where the plasmon lies under 5 eV.", "The absorption of a small sphere of it in water has no strong, clear peak between 0.5 and 5 eV, but rises to 44 μm² per μm³ by 5 eV. The sphere's plasmon needs ε₁ near −3.5 and a small ε₂.", "From 0.32 eV to 0.95 eV, ε₁ is negative for one polarisation and positive for another, and that is the widest of several such stretches. But to count as hyperbolic it has to be larger in size than ε₂ in both, and no such range is 0.05 eV wide. Within that stretch it comes nearest at 0.43 eV, where ε is −26 + 53i along a, 24 + 47i along b and −9.7 + 53i along c."]}, "run_times": {"this_property": ["r²SCAN single point with independent-particle optics (10 atoms, 288 k-points, 144-point k-mesh for the optics, 148 bands, k·p interpolation between the k-points): 3.3 min on 4 vCPUs (Intel Xeon)."]}}